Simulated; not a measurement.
{"formula": "RuOF2", "space_group": "P2_1/c", "property": "Bader charges", "method": {"name": "r²SCAN, with Bader's analysis of the density", "program": "our DFT code", "known_error": "In our tests on over 100 crystals, our DFT code's and VASP's mean charges of an element differed by 0.01 e in the median, and by about 0.3 e at most, in perchlorates, where our DFT code's match a calculation with all the electrons."}, "notes": ["A Bader charge is not an oxidation state: in a salt it's usually smaller, and in an alloy it also counts how the atoms share the space.", "Our own script averages the atoms' charges, and gives any maximum of the density on a bond between two like atoms of a non-metal or metalloid to those atoms.", "The remaining notes are on the crystal's structure and ground state.", "r²SCAN can choose the wrong magnetic order, or give one to a crystal that really has none."], "caution": "The crystal's structure or ground state is in some doubt; see the notes after the results.", "structure": {"cell": {"a": 5.285, "b": 4.674, "c": 9.688, "beta": 120.58}, "sites": [["Ru", "4e", 0.1532, 0.0146, 0.394], ["O", "4e", 0.1467, 0.2164, 0.7599], ["F", "4e", 0.1514, 0.7183, 0.0752], ["F", "4e", 0.4875, 0.7115, 0.9123]], "relaxed_in": "r²SCAN", "starting_structure": "a calculated one from the Alexandria database"}, "values": {"mean_charges_e": {"Ru": 1.98, "O": -0.75, "F": -0.62}, "mean_basin_volumes_Å3": {"Ru": 11.2, "O": 13.3, "F": 13.5}}, "ground_state": {"method": "r²SCAN", "program": "our DFT code", "energy_above_hull_meV_per_atom": 55, "magnetic_order": "antiferromagnetic"}, "notes_on_the_results": {"notes": ["The remaining notes are on the crystal's structure and ground state.", "The crystal's relaxation began in space group Pnna with 16 atoms in the primitive cell, and didn't keep that symmetry.", "Another structure of this formula, one from OQMD in space group Immm, lies 34 meV per atom below the crystal.", "Against the structure on which the magnetic orders were first compared, the lowest one's relaxation strains the crystal by up to 2.6% and shifts atoms by up to 0.19 Å.", "Without a U, the gap in r²SCAN of a compound with moments on an open d shell can be several times too narrow.", "The ground state leaves out spin–orbit coupling, which is strong on Ru, and can change or remove the moments, and with them the order and any gap."]}, "run_times": {"this_property": ["Our DFT code, r²SCAN single point with Bader charges (32 atoms, 96 k-points, spin-polarised): 66 s on 16 vCPUs (AMD EPYC)."]}}